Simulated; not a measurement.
{"formula": "C28H38Cl2Cu2N2P2PtS2", "space_group": "P-1", "property": "relaxed structure and formation energy", "method": {"name": "r²SCAN+rVV10", "program": "dft", "known_error": "On molecular and organic crystals with hydrogen in our tests, none with a Hubbard U, it put 14 formation energies 0.1 eV per atom below their measured enthalpies, and made volumes 5% too small, on average. Its competing phases and elements may have used any of our builds. Put on one zero, their energies agreed within 0.13 meV per atom in nine of ten, but about one magnetic run in fifty ended in another state."}, "notes": ["The values with spin–orbit coupling rest on a further run, with no atom moved. All the others leave it out.", "The hull is built from a list of measured and predicted phases of these elements, in the same method. Most of those were relaxed by a learned potential and then loosely by DFT, which in a few left the potential's cell as it was.", "In our tests the cohesive energies of 22 transition metals missed by 0.4 eV per atom on average, and a compound carries its elements' errors in proportion.", "The formation energy leaves out zero-point energy, which matters with so much hydrogen.", "An organic compound can lie far above the hull and still keep, since its bonds change only over high barriers.", "The groups are judged by their atoms' distances, and leave out bonds to metals.", "A label such as H1 counts that element's sites, in the structure's order.", "Our list of phases has no other structure of this formula, so none was compared.", "r²SCAN binds monovalent Cu in halides too weakly against divalent Cu and the metal, by 0.3 to 0.5 eV for each Cu atom in our tests against measurement. So it makes the real CuCl, CuBr and CuI unstable, and halides with less Cu too stable.", "r²SCAN+rVV10 puts Cu's and Ag's filled d levels too high, so such a compound's gap is typically 0.6 to 1.1 eV too narrow, and can close."], "values": {"formation_energy_eV_per_atom": -0.074, "energy_above_hull_meV_per_atom": 208, "cohesive_energy_eV_per_atom": 4.55, "band_gap_eV": 2.54, "gap_is_direct": false, "least_direct_gap_eV": 2.68, "density_g_per_cm3": 1.87, "volume_Å3_per_atom": 10.64, "magnetic_order": "none", "formation_energy_with_spin_orbit_eV_per_atom": -0.073, "band_gap_with_spin_orbit_eV": 2.51, "least_direct_gap_with_spin_orbit_eV": 2.66, "covalent_groups_of_non_metals_per_formula_unit": {"C2H3N": 2, "C3H9P": 2, "C9H7S": 2}, "dimensions_of_bonding": 1, "is_polar": false, "nearest_neighbours_Å": {"H–C": 1.08, "N–C": 1.15, "C–C": 1.26, "C–S": 1.75, "C–P": 1.81, "Cu–C": 1.97, "Pt–C": 1.98, "Cu–Cl": 2.27}, "neighbours": {"N": "1 C at 1.15 Å", "H1, H2, H3, H4, H5, H6, H7, H8, H9, H10, H11, H12, H13, H14, H15, H16, H17, H18 and H19": "1 C at 1.08 to 1.09 Å", "Pt": "2 C at 1.98 Å (180° apart) and 2 P at 2.31 Å [PtC₂P₂ square, angles 87 to 93°]", "Cu": "2 C at 1.97 and 2.00 Å (37° apart) and 2 Cl at 2.27 and 2.30 Å [CuC₂Cl₂, with angles of 37 to 152°]", "C1, C4 and C6": "3 H at 1.09 Å and 1 P at 1.81 Å", "C2": "1 N at 1.15 Å and 1 C at 1.44 Å (N–C–C 179°)", "C3": "3 H at 1.09 Å and 1 C at 1.44 Å", "C5": "1 C at 1.26 Å, 1 Pt at 1.98 Å and 1 Cu at 2.00 Å", "C7": "2 C at 1.26 and 1.43 Å (162° apart) and 1 Cu at 1.97 Å", "C8, C10, C11 and C14": "1 H at 1.08 to 1.09 Å and 2 C at 1.38 to 1.40 Å (C–C–C 120 to 121°)", "C9": "3 C (2 at 1.40 and 1 at 1.43 Å)", "C12": "2 C at 1.40 Å (119° apart) and 1 S at 1.75 Å", "C13": "3 H at 1.09 Å and 1 S at 1.80 Å", "P": "3 C at 1.81 Å and 1 Pt at 2.31 Å", "S": "2 C at 1.75 and 1.80 Å (102° apart)", "Cl": "2 Cu at 2.27 and 2.30 Å (86° apart)"}, "shortest_distances_of_other_pairs_Å": {"Cu–Cu": 3.11, "Pt–Cu": 3.34}, "lowest_mixture_of_other_formulas": [{"formula": "CH4", "space_group": "I-43m", "share_of_atoms": 0.487, "formation_energy_eV_per_atom": -0.258, "structure_is_from": "the Materials Project"}, {"formula": "C", "share_of_atoms": 0.266}, {"formula": "NH4Cl", "space_group": "P-43m", "share_of_atoms": 0.156, "formation_energy_eV_per_atom": -0.706, "structure_is_from": "the Materials Project"}, {"formula": "PtP2", "space_group": "Pa-3", "share_of_atoms": 0.031, "formation_energy_eV_per_atom": -0.797, "structure_is_from": "the Materials Project"}, {"formula": "Cu3S2", "space_group": "P-42_1m", "share_of_atoms": 0.026, "formation_energy_eV_per_atom": -0.267, "structure_is_by_analogy": true}, {"formula": "Cu3PS4", "space_group": "Pmn2_1", "share_of_atoms": 0.021, "formation_energy_eV_per_atom": -0.376, "structure_is_from": "the Materials Project"}, {"formula": "CuPtPS2", "space_group": "Cmc2_1", "share_of_atoms": 0.013, "formation_energy_eV_per_atom": -0.551, "structure_is_by_analogy": true}], "energy_above_that_mixture_meV_per_atom": 208}, "structure": {"cell": {"a": 9.071, "b": 9.464, "c": 9.82, "alpha": 102.41, "beta": 95.78, "gamma": 89.68}, "sites": [["N", "2i", 0.0304, 0.7204, 0.5352], ["H", "2i", 0.0287, 0.3588, 0.929], ["H", "2i", 0.0316, 0.6067, 0.8124], ["H", "2i", 0.0841, 0.6521, 0.2339], ["H", "2i", 0.1173, 0.1603, 0.6348], ["H", "2i", 0.1526, -0.0129, 0.6735], ["H", "2i", 0.1677, 0.0701, 0.3632], ["H", "2i", 0.1649, 0.6802, 0.0841], ["H", "2i", 0.1429, 0.486, 0.7016], ["H", "2i", 0.1771, 0.8959, 0.4065], ["H", "2i", 0.2179, 0.6561, 0.8014], ["H", "2i", 0.2296, 0.1438, 0.7916], ["H", "2i", 0.2228, 0.3694, 0.3982], ["H", "2i", 0.2842, 0.9355, 0.2765], ["H", "2i", 0.3403, 0.5923, 0.5383], ["H", "2i", 0.3327, 0.84, 0.6064], ["H", "2i", 0.4116, 0.4417, 0.036], ["H", "2i", 0.475, 0.329, 0.8249], ["H", "2i", 0.4877, 0.7568, 0.6836], ["H", "2i", 0.4935, 0.9442, 0.6824], ["Pt", "1a", 0, 0, 0], ["Cu", "2i", 0.3603, 0.0888, 0.0412], ["C", "2i", 0.0656, 0.6959, 0.1394], ["C", "2i", 0.0692, 0.6671, 0.6277], ["C", "2i", 0.1188, 0.5996, 0.7424], ["C", "2i", 0.1335, 0.1006, 0.7185], ["C", "2i", 0.1556, 0.1489, 0.0833], ["C", "2i", 0.1792, 0.9545, 0.3223], ["C", "2i", 0.2438, 0.2547, 0.1281], ["C", "2i", 0.2874, 0.436, 0.3486], ["C", "2i", 0.307, 0.3899, 0.2062], ["C", "2i", 0.3542, 0.5625, 0.4278], ["C", "2i", 0.3956, 0.4761, 0.1459], ["C", "2i", 0.4416, 0.648, 0.367], ["C", "2i", 0.4532, 0.8381, 0.6241], ["C", "2i", 0.4607, 0.6034, 0.2243], ["P", "2i", 0.0299, 0.888, 0.188], ["S", "2i", 0.4674, 0.1924, 0.54], ["Cl", "2i", 0.3998, 0.8472, 0.9771]], "relaxed_in": "r²SCAN+rVV10", "before_relaxation": {"source": "a measured one from the Crystallography Open Database", "space_group": "P-1", "cell": {"a": 9.168, "b": 9.634, "c": 10.068, "alpha": 101.98, "beta": 96.49, "gamma": 90.18}, "sites": [["N", "2i", 0.0343, 0.717, 0.5359], ["H", "2i", 0.0123, 0.3464, 0.9221], ["H", "2i", 0.038, 0.5952, 0.7909], ["H", "2i", 0.0878, 0.6662, 0.2211], ["H", "2i", 0.116, 0.1566, 0.6544], ["H", "2i", 0.1578, 0.0075, 0.6928], ["H", "2i", 0.1592, 0.0614, 0.3539], ["H", "2i", 0.1588, 0.6947, 0.0908], ["H", "2i", 0.1618, 0.513, 0.7077], ["H", "2i", 0.1697, 0.9095, 0.3946], ["H", "2i", 0.1972, 0.6679, 0.8012], ["H", "2i", 0.2159, 0.1524, 0.7945], ["H", "2i", 0.2285, 0.376, 0.3829], ["H", "2i", 0.2685, 0.9465, 0.2846], ["H", "2i", 0.3384, 0.5868, 0.5109], ["H", "2i", 0.3434, 0.8347, 0.5865], ["H", "2i", 0.4151, 0.4369, 0.0536], ["H", "2i", 0.4794, 0.3505, 0.8204], ["H", "2i", 0.4788, 0.7623, 0.6582], ["H", "2i", 0.4855, 0.9287, 0.66], ["Pt", "1a", 0, 0, 0], ["Cu", "2i", 0.3639, 0.0846, 0.0427], ["C", "2i", 0.0706, 0.7051, 0.1383], ["C", "2i", 0.0727, 0.6688, 0.6261], ["C", "2i", 0.1213, 0.6063, 0.7406], ["C", "2i", 0.1338, 0.106, 0.7294], ["C", "2i", 0.1574, 0.1471, 0.0827], ["C", "2i", 0.173, 0.96, 0.3199], ["C", "2i", 0.244, 0.2491, 0.1286], ["C", "2i", 0.2888, 0.4309, 0.3414], ["C", "2i", 0.3108, 0.3836, 0.2045], ["C", "2i", 0.3536, 0.5569, 0.4175], ["C", "2i", 0.3985, 0.4673, 0.1465], ["C", "2i", 0.4407, 0.6399, 0.3587], ["C", "2i", 0.4506, 0.8354, 0.6062], ["C", "2i", 0.4619, 0.5936, 0.2216], ["P", "2i", 0.029, 0.8911, 0.1846], ["S", "2i", 0.4687, 0.2004, 0.5517], ["Cl", "2i", 0.3982, 0.8467, 0.9723]]}}, "measured": ["Measured at 173 K: a = 9.168 Å, b = 9.634 Å, c = 10.068 Å, α = 101.98°, β = 96.49° and γ = 90.18° (Juvenal et al., ACS omega, 2017; COD 4516933). The relaxed volume is 5.2% smaller. In the measured cell, the relaxed fractional coordinates put every atom but H within 0.18 Å of its measured place, and every H within 0.31 Å. A measured place of H is often rough, above all where it was found with X-rays, which hardly see H and put it too near the atom that it is bonded to. One C atom's nearest N in the measured crystal lies at 1.13 Å, and in the relaxed one those two lie 1.15 Å apart. Either the calculation or the measurement may be at fault, since published coordinates are often much less sure than the cell."], "notes_on_the_results": {"notes": ["DFT reaches this structure both by itself and after a learned potential has taken the relaxation's first steps. No distortion of lower symmetry was looked for, except any that an order of spins or orbitals brings, so the crystal may be unstable against one.", "Its volume ends 5% smaller than in the measured structure from which it began. The calculation leaves out thermal and zero-point expansion.", "The strongest bonds, judged by their lengths, form chains and separate C₂H₃N groups, and the shortest contact between those is H–H at 2.20 Å. That joins two of one kind of part, and not parts of different kinds. Between atoms other than H it is C–C at 3.21 Å.", "The formation energy is relative to N₂ molecules, H₂ molecules, fcc Pt, fcc Cu, graphite, black P (measured enthalpies usually start from red P or else from white P, which lies higher), orthorhombic S₈ and Cl₂ molecules.", "No moments survive from a start with parallel spins.", "The band gap is indirect, from the zone-boundary point k = (0.5, 0, 0) to a point near k = (0.03, −0.41, 0.05). The least direct gap lies at a point near k = (−0.05, 0.24, 0.17). Here k is in the reciprocal axes of the conventional cell."]}, "run_times": {"relaxation_and_ground_state": ["The learned potential PET-MAD, first guess at the structure, which DFT may not use (77 atoms): 82 s on 4 vCPUs (AMD EPYC).", "r²SCAN+rVV10 single point, 3 runs (77 atoms): from 11 s (8 k-points) to 28 s (18 k-points, spin-polarised) on 16 vCPUs (AMD EPYC), summing to 64 s.", "r²SCAN+rVV10 relaxation, 3 runs (77 atoms): from 42 s (48 k-points, 2 steps) to 69 s (18 k-points, 13 steps) on 16 vCPUs (AMD EPYC), summing to 2.6 min.", "r²SCAN+rVV10 single point with band energies, 4 runs (77 atoms, 18 k-points): from 19 s (bands at 15 k-points) to 44 s (bands at 66 k-points) on 16 vCPUs (AMD EPYC), summing to 2.3 min.", "r²SCAN+rVV10+SOC single point with band energies (77 atoms, 8 k-points, bands at 12 k-points): 33 s on 16 vCPUs (AMD EPYC).", "Together these used 1.8 vCPU-hours."]}}